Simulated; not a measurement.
{"formula": "CsMnIn2Br5", "space_group": "I4/mcm", "property": "band gap", "method": {"name": "HSE06, without phonons or spin–orbit coupling", "program": "dft", "known_error": "We have no test on such magnets, and in our tests on 44 magnetic insulators of 3d metals HSE06 missed the measured gap by 0.7 eV on average."}, "notes": ["Excitations within a partly filled d shell can absorb light far below this gap.", "HSE06 with spin–orbit coupling isn't set up here for magnets.", "Spin–orbit coupling, which is left out, may change this gap.", "Coordinates of k are in the reciprocal axes of the conventional cell.", "The remaining notes are on the crystal's structure and ground state.", "r²SCAN+U+rVV10 can choose the wrong magnetic order, or give one to a crystal that really has none."], "structure": {"cell": {"a": 8.752, "c": 15.498}, "sites": [["Cs", "4a", 0, 0, 0.25], ["Mn", "4b", 0, 0.5, 0.25], ["In", "8h", 0.1576, 0.6576, 0], ["Br", "4c", 0, 0, 0], ["Br", "16l", 0.1568, 0.6568, 0.3524]], "relaxed_in": "r²SCAN+U+rVV10 (U = 1.7 eV on Mn)", "starting_structure": "a calculated one from the Alexandria database"}, "values": {"band_gap_eV": 3.12, "gap_type": "direct", "valence_top_at": "zone-boundary point k = (0, 0, 1)", "conduction_bottom_at": "zone-boundary point k = (0, 0, 1)", "least_direct_gap_eV": 3.12, "band_gap_with_spin_orbit_eV": null, "sizes_of_the_largest_moments_within_atomic_spheres_μB": {"Mn": 4.41}}, "ground_state": {"method": "r²SCAN+U+rVV10", "program": "dft", "energy_above_hull_meV_per_atom": 42, "band_gap_eV": 2.67, "magnetic_order": "antiferromagnetic"}, "run_times": {"this_property": ["HSE06 single point with band energies (18 atoms, 16 k-points, bands at 2 k-points, spin-polarised): 79 s on 16 vCPUs (Intel Xeon).", "PBEsol+U single point (18 atoms, 9 k-points, spin-polarised): 14 s on 4 vCPUs (Intel Xeon).", "HSE06 single point (18 atoms, 16 k-points, spin-polarised): 80 s on 16 vCPUs (Intel Xeon).", "Together these used 43 vCPU-minutes."]}}